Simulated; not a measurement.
{"material": "amorphous Ge₃₈Se₄₀Te₂₂", "nominal_atomic_percent": {"Ge": 38.0, "Se": 40.0, "Te": 22.0}, "how_its_cells_were_made": "A learned potential (a NEP) cooled 6 melts of about 100 atoms (starting temperature 1200 K) at 0.7 K/ps, under 0.3 GPa, and another, PET-MAD, annealed them. VASP, in r²SCAN+rVV10 without spin, then relaxed each glass's atoms and volume at 0 K. The melts were cooled under a load, which was chosen to bring six trial glasses near their measured densities. So fast a quench leaves more disorder than a real glass has, and the composition may really crystallise or unmix.", "cells": 6, "density": {"method": "The volume that VASP's r²SCAN+rVV10 gave after the learned potential's quench.", "known_error": "It was about 4% under the measured density in 32 chalcogenide glasses and films.", "g_per_cm3": 4.7}, "thermal_conductivity": {"method": "Calculated by the harmonic theory of Allen and Feldman, in r²SCAN+rVV10 without spin, by our plane-wave PAW DFT code. That relaxed each cell's atoms again at its volume, to 0.003 eV/Å, and found its force constants by perturbation theory, at 300 eV and Γ. They were interpolated to 4×4×4 wavevectors, with the long-ranged forces of the Born charges. Those forces are left out in cell 4, and the levels there are smeared by 0.05 eV. A mode's diffusivity sums its couplings to the others by the heat flux, and we gave that sum's delta function a Gaussian's standard deviation of 0.36 to 0.37 meV, which is four spacings of the lower half of the modes. The modes have Bose–Einstein statistics, and the structure is frozen at every temperature. Anharmonicity, the long free paths of sound waves, any electrons' heat and a film's interfaces are left out.", "known_error": "It usually reads low, and it failed its check on changes. For about 35 chalcogenide glasses and films at room temperature, it gave a median of about 0.75 of the measured value, and 0.6 to 1.15 for eight in ten. Most bulk selenides read about 0.7, as did Ge₂Sb₂Te₅, the best-measured film, while one laboratory's films and two Te-rich glasses mostly read high. It followed the changes among bulk Ge–Ga–Se glasses, but among like tellurides it did worse than assuming none. Other temperatures are unchecked, and many such glasses soften or crystallise below 600 K.", "numerical_tests": "In tests on about ten chalcogenide cells, another k-point moved the value at 300 K by up to 4%, and the recommended 500 eV by about 1% at most. Leaving out the Born charges' forces lowered it by 2 to 6%. VASP's force constants, with our own sum, gave 7% more in one cell. Twice the atoms moved GeSe₂'s by −1 ± 3%.", "at_300_k_w_per_m_k": 0.149, "its_standard_error_over_the_cells": 0.001, "by_cell_at_300_k_w_per_m_k": {"1": 0.146, "2": 0.15, "3": 0.149, "4": 0.147, "5": 0.147, "6": 0.155}, "thermal_diffusivity_at_300_k_mm2_per_s": 0.116, "by_temperature_w_per_m_k": {"100 K": 0.135, "150 K": 0.143, "200 K": 0.146, "250 K": 0.148, "300 K": 0.149, "400 K": 0.15, "500 K": 0.15, "600 K": 0.15}, "notes_on_the_results": {"cautions": ["Cell 4: Its response to a field was very uneven, or off by over 10% by the program's estimate, so it was run again without the field."]}}, "minimum_thermal_conductivity": {"method": "Cahill and Pohl's formula, for comparison, with the speeds of sound from Voigt's averages of VASP's r²SCAN+rVV10 elastic constants. For those a learned potential proposed how the ions follow a strain.", "known_error": "It reads high. For about 35 chalcogenides, the value at 300 K was a median 1.3 times the measured one, and 1.1 to 2.1 for eight in ten. Such cells' Young's moduli average about 14% under the measured ones, so the speeds are probably a little low.", "longitudinal_and_transverse_speeds_km_per_s": [2.31, 1.28], "at_300_k_w_per_m_k": 0.27, "at_high_temperature_w_per_m_k": 0.28}, "thermodynamics": {"method": "Our harmonic sums over the same r²SCAN+rVV10 modes of our DFT code, at constant volume.", "known_error": "They weren't checked against measurements. They leave out anharmonicity, expansion, the glass transition and the configurational entropy.", "heat_capacity_j_per_g_k": {"100 K": 0.205, "150 K": 0.241, "200 K": 0.258, "250 K": 0.267, "300 K": 0.273, "400 K": 0.278, "500 K": 0.281, "600 K": 0.282}, "vibrational_entropy_at_300_k_j_per_k_and_mole_of_atoms": 42.2, "zero_point_energy_mev_per_atom": 25.3}, "vibrations": {"method": "Our sums over the same harmonic r²SCAN+rVV10 modes and Allen–Feldman diffusivities of our DFT code, with the cells pooled. A participation ratio is 1 where all atoms share a mode's energy equally.", "known_error": "They weren't checked against measurements. In four cells of various glasses, VASP's wavenumbers agreed within about 5 cm⁻¹ (root mean square). So small a cell describes the lowest band poorly, and overstates a localised mode's participation ratio.", "columns": ["per cent of the modes", "their mean diffusivity in mm²/s", "per cent of the conductivity at 300 K", "their mean participation ratio at Γ", "per cent of the infrared intensity at Γ, by the Born charges of cells 1, 2, 3, 5 and 6"], "by_wavenumber_per_cm": {"0 to 20": [2.3, 0.52, 10.9, 0.37, 0.2], "20 to 40": [8.5, 0.286, 22.0, 0.43, 1.4], "40 to 60": [11.2, 0.208, 21.0, 0.44, 2.6], "60 to 80": [12.7, 0.16, 18.1, 0.47, 3.9], "80 to 100": [11.1, 0.123, 12.1, 0.45, 4.9], "100 to 120": [7.1, 0.084, 5.3, 0.35, 4.8], "120 to 140": [4.4, 0.045, 1.8, 0.21, 5.2], "140 to 160": [4.8, 0.03, 1.3, 0.14, 6.9], "160 to 180": [5.7, 0.03, 1.5, 0.16, 8.2], "180 to 200": [5.0, 0.019, 0.8, 0.13, 6.7], "200 to 220": [5.0, 0.023, 1.0, 0.11, 10.9], "220 to 240": [4.9, 0.023, 0.9, 0.11, 12.1], "240 to 260": [5.8, 0.032, 1.5, 0.14, 14.3], "260 to 280": [4.7, 0.028, 1.0, 0.13, 7.8], "280 to 300": [4.8, 0.02, 0.8, 0.11, 6.1], "300 to 320": [1.9, 0.01, 0.1, 0.06, 4.0]}}, "dielectric_response": {"method": "Perturbation theory in r²SCAN+rVV10 by our DFT code, on one shifted k-point, with the ions' part from the harmonic modes at Γ. One soft mode can dominate that part in a cell, so these are medians over cells 1, 2, 3, 5 and 6.", "known_error": "These weren't checked against measurements, and defect levels in a quenched cell's gap can inflate them. In 99 chalcogenide cells the electronic constant was a median 6% above that of a method in VASP, and the static one 9%. In cells 1, 2, 3, 5 and 6, the program warned that the k-points may be too few for this response.", "electronic_dielectric_constant": 10.1, "static_dielectric_constant": 17.6, "mean_born_charges_e": {"Ge": 2.26, "Se": -1.61, "Te": -0.96}}, "run_times": ["r²SCAN+rVV10 relaxation, perturbation theory with a field and Allen–Feldman sums in our DFT code, 6 runs (100 atoms): 1,037 to 1,249 s each on 16 vCPUs (AMD EPYC).", "r²SCAN+rVV10 relaxation, perturbation theory and Allen–Feldman sums in our DFT code (100 atoms): 920 s on 16 vCPUs (AMD EPYC)."]}